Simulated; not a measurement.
{"formula": "In2HfF6", "space_group": "P-3m1", "property": "band gap under pressure", "method": {"name": "r²SCAN, from cells of slightly less and more volume with the shape and atoms relaxed, at 0 K", "program": "dft", "known_error": "In our tests of r²SCAN on nine mostly stiff crystals without moments, the gap's dE/d ln V was on average 1.0 eV from the measured one and its dE/dP 7 meV per GPa, though a soft crystal's error per GPa can be many times that."}, "notes": ["The slopes leave out spin–orbit coupling, which can change them.", "The remaining notes are on the crystal's structure and ground state.", "The gap of a halide in r²SCAN is typically 25 to 35% too narrow, by our tests."], "caution": "Some of these results are doubtful; see the notes after them.", "structure": {"cell": {"a": 5.778, "c": 6.576}, "sites": [["In", "2d", "1/3", "2/3", 0.5873], ["Hf", "1a", 0, 0, 0], ["F", "6i", 0.1625, 0.8375, 0.8223]], "relaxed_in": "r²SCAN", "starting_structure": "a calculated one from the Open Quantum Materials Database"}, "values": {"gap_slope_with_pressure_meV_per_GPa": null, "gap_slope_with_log_volume_eV": null, "least_direct_gap_slope_with_log_volume_eV": null, "hydrostatic_bulk_modulus_GPa": null}, "ground_state": {"method": "r²SCAN", "program": "dft", "energy_above_hull_meV_per_atom": 27, "band_gap_eV": 1.29, "band_gap_with_spin_orbit_eV": 1.28, "magnetic_order": "none"}, "notes_on_the_results": {"notes": ["With 2% less and more volume (steps of 0.02 in ln V), and the shape and atoms relaxed, the pressure changes by +0.26 and −0.21 GPa, which is a bulk modulus of 11.6 GPa. Each 1% of volume changes a by 0.19% and c by 0.62%. Since layers, chains and molecules are too easily squeezed without dispersion forces, that modulus can't be trusted, and nor can a slope per GPa, so neither counts as a result.", "The r²SCAN gap changes by −87 meV when squeezed and by +104 meV when stretched. Those make no single slope. The squeezed side alone gives a dE/d ln V of 4.37 eV and the stretched side 5.21, and neither counts as a result.", "The least direct gap changes by −88 meV when squeezed and by +105 meV when stretched. Those make no single slope. The squeezed side alone gives a dE/d ln V of 4.41 eV and the stretched side 5.27, and neither counts as a result.", "The remaining notes are on the crystal's structure and ground state.", "The crystal's relaxation moved far from the starting structure."]}, "run_times": {"this_property": ["r²SCAN relaxation in a fixed cell, 7 runs (9 atoms, 288 k-points): from 6 s to 21 s (both of those: 4 steps) on 16 vCPUs (Intel Xeon), summing to 66 s.", "r²SCAN single point with band energies, 3 runs (9 atoms, 4×4×4 k-mesh, bands at 52 k-points): 14 to 15 s each on 4 vCPUs (Intel Xeon), summing to 43 s.", "Together these used 20 vCPU-minutes."]}}